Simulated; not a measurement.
{"formula": "Ca2AgFeO3Se", "space_group": "P4/nmm", "property": "vacancy", "of": {"defect": "Fe vacancy", "charge": 0}, "method": {"name": "r²SCAN supercell, relaxed in a fixed cell", "program": "dft", "known_error": "In 25 pure metals the vacancy's energy was 0.3 eV from the measured one on average and up to 1.1 eV off, and five vacancies other than O's in compounds with a gap were 0.2 to 1.1 eV too low; no alloy or metallic compound was checked, and of magnetic compounds only two oxides, whose O vacancies were 0.3 and 0.9 eV too high."}, "notes": ["Only the neutral defect was calculated, though in a crystal with a gap a charged one may cost less.", "The remaining notes are on the crystal's structure and ground state.", "r²SCAN can choose the wrong magnetic order, or give one to a crystal that really has none."], "caution": "The crystal's structure or ground state is in some doubt; see the notes after the results.", "values": {"formation_energy_with_its_atom_put_in_its_element_eV": null, "element_as": null, "change_of_net_moment_muB": null}, "structure": {"origin_choice": 2, "cell": {"a": 3.877, "c": 16.014}, "sites": [["Ag", "2a", 0.75, 0.25, 0], ["Ca", "2c", 0.25, 0.25, 0.2136], ["Ca", "2c", 0.25, 0.25, 0.4191], ["Fe", "2c", 0.25, 0.25, 0.6747], ["O", "2c", 0.25, 0.25, 0.5577], ["O", "4f", 0.75, 0.25, 0.3053], ["Se", "2c", 0.25, 0.25, 0.8755]], "relaxed_in": "r²SCAN", "starting_structure": "a calculated one from the Open Quantum Materials Database"}, "ground_state": {"method": "r²SCAN", "program": "dft", "energy_above_hull_meV_per_atom": 26, "magnetic_order": "antiferromagnetic"}, "notes_on_the_results": {"notes": ["Its energy isn't settled. Of the 92 atoms over 5.0 Å away, it moves 4 by more than the 0.5 Å that is allowed. The largest such move is Ag's 0.51 Å, so the supercell may be too small for it, or the crystal unstable. The crystal itself has a lower form, into which the defect lets it relax. With the atom put back, the supercell of 128 atoms relaxes to 8 meV per atom under the crystal, or 1.00 eV in all. There Ag has moved furthest, by 0.52 Å, and to within 0.1 Å the space group is Cm. In a supercell of 128 atoms that repeats every 11.0 Å, the calculation gave 4.35 eV for the vacancy, against ferromagnetic bcc Fe (space group Im-3m). The vacancy is set against the supercell relaxed without it, which lies 1.00 eV under the undistorted crystal. The cell's net moment changed by 2.00 μB. A lone vacancy's energy in this crystal may be very different, so nothing here counts as a value. A learned potential (PET-OMat) finds the crystal itself ready to distort, as DFT does, so DFT started from the undistorted crystal. There was no general search for other minima, and one may be lower. Five further starting structures for DFT had a new bond between two of the vacancy's anions, or one anion moved into the empty site. One of the second kind gave the lowest form. Its lead over the other forms may include the crystal's own gain.", "The remaining notes are on the crystal's structure and ground state.", "Without a U, the gap in r²SCAN of a compound with moments on an open d shell can be several times too narrow."]}, "run_times": {"this_property": ["The learned potential PET-OMat, relaxations of a supercell with a vacancy (127 atoms, 1 defect position): 3.6 min on 16 vCPUs (AMD EPYC).", "r²SCAN relaxation in a fixed cell, 7 runs (4 k-points, spin-polarised): from 2.3 min (128 atoms, 5 steps) to 8.9 min (127 atoms, 24 steps) on 16 vCPUs (AMD EPYC), summing to 34 min.", "r²SCAN single point, 6 runs (spin-polarised): from 18 s (32 atoms, 32 k-points) to 5.1 min (128 atoms, 8 k-points) on 16 vCPUs, summing to 14 min.", "r²SCAN single point (32 atoms, 16 k-points, spin-polarised): 41 s on 4 vCPUs (Intel Xeon).", "Together these used 14 vCPU-hours.", "Its runs, timed or not, include those on the perfect crystal, but not any shared ones behind its element's energy."]}}